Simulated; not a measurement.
{"formula": "K4CuNp3O12", "space_group": "I4/mmm", "property": "band gap", "method": {"name": "HSE06, without phonons or spin–orbit coupling", "program": "dft", "known_error": "We have no test on such magnets, and in our tests on four magnetic dioxides of actinides HSE06 missed the measured gap by 0.3 eV on average."}, "notes": ["Whether the gap is direct is left open, since the calculated cell is nearly 4 copies of a smaller one, whose bands it folds together.", "Excitations within a partly filled d shell can absorb light far below this gap.", "Spin–orbit coupling, which is left out, splits a partly filled f shell, and may change this gap markedly.", "The remaining notes are on the crystal's structure and ground state.", "A partly filled 5f shell has several states in r²SCAN, and a calculation can end in one that is up to 0.1 eV per atom above the lowest, with another gap and another ranking of the magnetic orders. An order of the 5f electrons can distort a crystal far more here than it really does: in our tests it strained a cubic one by 3.5%.", "The ground state's moments on neptunium are the spins alone, without the orbital moments that spin–orbit coupling brings. The real moments on neptunium, and their order, may be quite different, or they may vanish.", "r²SCAN puts the filled 5f levels of neptunium too high and the empty ones too low, so the real gap may be much wider than r²SCAN's, as it was by 1.5 to 2 eV in our tests of three dioxides.", "r²SCAN can choose the wrong magnetic order, or give one to a crystal that really has none."], "values": {"band_gap_eV": 2.92, "gap_type": null, "least_direct_gap_eV": null, "band_gap_with_spin_orbit_eV": null}, "structure": {"cell": {"a": 8.303, "c": 8.562}, "sites": [["K", "8f", 0.25, 0.25, 0.25], ["Cu", "2a", 0, 0, 0], ["Np", "2b", 0, 0, 0.5], ["Np", "4c", 0, 0.5, 0], ["O", "4d", 0, 0.5, 0.25], ["O", "4e", 0, 0, 0.2806], ["O", "8i", 0.2576, 0, 0], ["O", "8j", 0.2446, 0.5, 0]], "relaxed_in": "r²SCAN", "starting_structure": "a calculated one from the Alexandria database"}, "ground_state": {"method": "r²SCAN", "program": "dft", "energy_above_hull_meV_per_atom": 50, "band_gap_eV": 0.69, "band_gap_with_spin_orbit_eV": 0.62, "magnetic_order": "ferrimagnetic"}, "notes_on_the_results": {"notes": ["HSE06 with spin–orbit coupling isn't set up here for magnets. The change that the coupling makes in r²SCAN would leave a gap of 2.86 eV, but what it does to this partly filled shell there needn't hold in HSE06.", "The remaining notes are on the crystal's structure and ground state.", "The crystal's relaxation began in space group Im-3m with 20 atoms in the primitive cell, and didn't keep that symmetry."]}, "run_times": {"this_property": ["HSE06 single point with band energies, 2 runs (20 atoms, 3×3×3 k-mesh, bands at 4 k-points, spin-polarised): 2.3 to 3.4 min each on 16 vCPUs (Intel Xeon).", "PBEsol+U single point, 2 runs (20 atoms, 2×2×2 k-mesh, spin-polarised): 13 to 16 s each on 4 vCPUs (Intel Xeon).", "PBEsol+U search for the lowest filling of the orbitals (20 atoms, 2×2×2 k-mesh, spin-polarised, light settings): 42 s on 4 vCPUs (Intel Xeon).", "Together these used 96 vCPU-minutes."]}}